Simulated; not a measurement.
{"formula": "NaPtIO6", "space_group": "P-31c", "property": "relaxed structure and formation energy", "method": {"name": "r²SCAN", "program": "dft", "known_error": "On oxides and halides in our tests, it missed measured formation enthalpies by 0.07 eV per atom and volumes by 1% on average. Its competing phases and elements may have used any of our builds. Put on one zero, their energies agreed within 0.13 meV per atom in nine of ten, but about one magnetic run in fifty ended in another state."}, "notes": ["A learned potential took the relaxation's first steps, and DFT finished it. No distortion of lower symmetry was looked for, except any that an order of spins or orbitals brings, so the crystal may be unstable against one.", "The values with spin–orbit coupling rest on a further run, with no atom moved. All the others leave it out.", "The hull is built from a list of measured and predicted phases of these elements, in the same method. Most of those were relaxed by a learned potential and then loosely by DFT, which in a few left the potential's cell as it was.", "In our tests the cohesive energies of 22 transition metals missed by 0.4 eV per atom on average, and a compound carries its elements' errors in proportion.", "The formation energy is relative to bcc Na, fcc Pt, solid I₂ and O₂ molecules.", "In our tests on compounds of Rh, Ir, Pd, Pt or Au with oxygen or a halogen, the gap in r²SCAN was typically 30 to 50% narrower than HSE06's, which may itself be too wide."], "structure": {"cell": {"a": 5.169, "c": 10.176}, "sites": [["Na", "2b", 0, 0, 0], ["Pt", "2c", "1/3", "2/3", 0.25], ["I", "2d", "2/3", "1/3", 0.25], ["O", "12i", 0.0144, 0.3718, 0.6459]], "relaxed_in": "r²SCAN", "before_relaxation": {"source": "a calculated one from the Alexandria database", "space_group": "P-31c", "cell": {"a": 5.242, "c": 10.465}, "sites": [["Na", "2b", 0, 0, 0], ["Pt", "2c", "1/3", "2/3", 0.25], ["I", "2d", "2/3", "1/3", 0.25], ["O", "12i", 0.0131, 0.3727, 0.6469]]}}, "values": {"formation_energy_eV_per_atom": -0.756, "energy_above_hull_meV_per_atom": 0, "cohesive_energy_eV_per_atom": 3.54, "band_gap_eV": 2.6, "gap_is_direct": false, "least_direct_gap_eV": 2.63, "density_g_per_cm3": 6.22, "volume_Å3_per_atom": 13.08, "magnetic_order": "none", "formation_energy_with_spin_orbit_eV_per_atom": -0.757, "band_gap_with_spin_orbit_eV": 2.52, "least_direct_gap_with_spin_orbit_eV": 2.54, "dimensions_of_bonding": 3, "is_polar": false, "nearest_neighbours_Å": {"I–O": 1.91, "Pt–O": 2.01, "Na–O": 2.4}, "neighbours": {"Na": "6 O at 2.40 Å [NaO₆ octahedron, angles 86 to 94°]", "Pt": "6 O at 2.01 Å [PtO₆ octahedron, angles 78 to 95°]", "I": "6 O at 1.91 Å [IO₆ octahedron, angles 83 to 93°]", "O": "1 I at 1.91 Å, 1 Pt at 2.01 Å (I–O–Pt 99°) and 1 Na at 2.40 Å"}, "shortest_distances_of_other_pairs_Å": {"Na–Pt": 3.92}, "lowest_mixture_of_other_formulas": [{"formula": "NaIO3", "space_group": "Pnma", "share_of_atoms": 0.556, "formation_energy_eV_per_atom": -0.956, "structure_is_from": "the Materials Project"}, {"formula": "PtO2", "space_group": "Pnnm", "share_of_atoms": 0.333, "formation_energy_eV_per_atom": -0.625, "structure_is_from": "the Materials Project"}, {"formula": "O2", "space_group": "C2/m", "share_of_atoms": 0.111, "formation_energy_eV_per_atom": -0.028, "structure_is_from": "the Materials Project"}], "energy_above_that_mixture_meV_per_atom": -13}, "notes_on_the_results": {"notes": ["Through its 6 O, Na shares corners with 6 Pt and 6 I. Through its 6 O, Pt shares edges with 3 I, and corners with 6 Na. Through its 6 O, I shares edges with 3 Pt, and corners with 6 Na.", "Another structure of this formula, one from OQMD in space group P312, is level with the crystal, and has nearly the same volume.", "No moments survive from a start with parallel spins.", "The band gap is indirect, from a point near k = (0.5, −0.25, 0.42) to a point near k = (0.29, 0.29, 0.25). At their nearest, the two edges' k-points lie 0.22 Å⁻¹ apart. The least direct gap lies at a point near k = (0.25, 0.25, 0.42). Here k is in the reciprocal axes of the conventional cell."]}, "run_times": {"relaxation_and_ground_state": ["The learned potential PET-MAD, first guess at the structure, which DFT may not use (18 atoms): 10 s on 4 vCPUs (AMD EPYC).", "r²SCAN single point, 3 runs (18 atoms): from 12 s (32 k-points) to 26 s (196 k-points) on 4 vCPUs (Intel Xeon), summing to 55 s.", "r²SCAN relaxation (18 atoms, 48 k-points, 7 steps): 14 s on 4 vCPUs (Intel Xeon).", "r²SCAN single point with band energies, 3 runs (18 atoms, 48 k-points): from 14 s (bands at 37 k-points) to 21 s (bands at 21 k-points) on 4 vCPUs (Intel Xeon), summing to 49 s.", "r²SCAN+SOC single point with band energies (18 atoms, 32 k-points, bands at 11 k-points): 11 s on 16 vCPUs (Intel Xeon).", "Together these used 11 vCPU-minutes."]}}